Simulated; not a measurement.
{"formula": "NaLi2PuCl8", "space_group": "P-1", "property": "magnetic ground state among collinear orders", "method": {"name": "r²SCAN+rVV10", "program": "dft", "known_error": "On compounds of Ce, Yb and the actinides in our tests, it told rightly whether a magnet has a net moment or is an antiferromagnet in 29 of 41, and gave moments to 30 of 43 that have no magnetic order."}, "notes": ["The moments are spins alone, and a site's is that within a sphere whose radius is about 0.4 of its atom's shortest bond.", "A label such as Cl1 counts that element's sites, in the structure's order.", "The values with spin–orbit coupling rest on a further run, with no atom moved and the spins started along c. All the others leave it out. A small change in an actinide's spin doesn't show that the coupling matters little.", "A partly filled 5f shell has several states in r²SCAN, and a calculation can end in one that is up to 0.1 eV per atom above the lowest, with another gap and another ranking of the magnetic orders.", "The moments on plutonium are the spins alone, without the orbital moment, which opposes the spin and is usually as large or larger. The real moments on plutonium, and their order, may be quite different, or they may vanish.", "r²SCAN puts the filled 5f levels of plutonium too high and the empty ones too low, so the real gap may be much wider than r²SCAN's, as it was by 1.5 to 2 eV in our tests of three dioxides."], "caution": "Some of these results are doubtful; see the notes after them.", "structure": {"cell": {"a": 6.276, "b": 6.365, "c": 8.095, "alpha": 73.27, "beta": 90.9, "gamma": 78.65}, "sites": [["Na", "1a", 0, 0, 0], ["Li", "2i", 0.4583, 0.3536, 0.1634], ["Pu", "1b", 0, 0, 0.5], ["Cl", "2i", 0.1351, 0.2239, 0.669], ["Cl", "2i", 0.0978, 0.2581, 0.2179], ["Cl", "2i", 0.3714, 0.749, 0.5416], ["Cl", "2i", 0.3952, 0.737, 0.0699]], "relaxed_in": "r²SCAN+rVV10", "starting_structure": "a calculated one from the Alexandria database"}, "values": {"magnetic_order": "ferromagnetic", "kind_of_order_is_decided_in_this_method": false, "net_moment_μB_per_formula_unit": 3.0, "magnetisation_T": 0.12, "site_moments_μB": {"Pu": 3.2, "Cl1": -0.08, "Cl2": -0.04, "Cl3": -0.06}, "with_spin_orbit": {"sizes_of_spin_moments_μB": {"Pu": 2.98}, "net_spin_moment_μB_per_formula_unit": 2.86}, "without_it_on_the_same_k_points": {"sizes_of_spin_moments_μB": {"Pu": 3.2}, "net_spin_moment_μB_per_formula_unit": 3.0}, "list_of_orders": [{"order": "spins opposed in all of the Pu–Pu pairs at 6.28 Å, all at 6.36 Å and none at 8.10 Å", "energy_meV_per_magnetic_atom": -0.1}, {"order": "spins opposed in all of the Pu–Pu pairs at 6.28 Å, all at 6.36 Å and all at 8.10 Å", "energy_meV_per_magnetic_atom": 0.0}, {"order": "parallel spins", "energy_meV_per_magnetic_atom": 0}, {"order": "spins opposed in none of the Pu–Pu pairs at 6.28 Å, all at 6.36 Å and all at 8.10 Å", "energy_meV_per_magnetic_atom": 0.1}]}, "ground_state": {"method": "r²SCAN+rVV10", "program": "dft", "energy_above_hull_meV_per_atom": 93}, "notes_on_the_results": {"notes": ["By their coarse meshes of k-points, the list's energies can be several meV off.", "The lowest orders that were compared lie within 1 meV per magnetic atom of each other, so in this method the crystal would order only below about 10 K, if at all, unless other pairs of spins couple more strongly.", "The crystal's relaxation moved far from the starting structure.", "The magnetic order is undecided, since the lowest states are too close to rank with confidence. One of them has opposed spins and no net moment, and the values are for another.", "No state is clearly lower than this one, of those found from 12 collinear starts. The list's distances and energies, per Pu, are from rougher runs with fewer k-points, on the structure relaxed from parallel spins. With the full k-points, and relaxed only where that promised a gain, the best other state lies 0.1 meV per Pu lower. That is so slight that parallel spins are shown by convention. The list leaves out further states, from +0.1 up."]}}